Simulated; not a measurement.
{"formula": "Sr3RhZn3", "space_group": "C2/m", "property": "orbital make-up of the electronic states", "method": {"name": "r²SCAN, with Löwdin's projections of the states", "program": "our DFT code", "known_error": "In our tests on 61 crystals, our DFT code and VASP agreed within 0.05 eV on a centre and 1 point on a share nine times in ten, but another choice of orbitals often changes a share by 10 to 60% of itself, and typically moves a centre by 0.1 eV, or by 0.3 for an early metal's d and 0.7 for a metal's p."}, "notes": ["Our DFT code projects the states on free atoms' orbitals, made orthogonal by Löwdin's method, and our own script averages over energy, so counts and shares are approximate.", "A shell's centre is the mean energy of the middle 80% of its filled states, over all its element's atoms, and its marks are the means around their 10% and 90% points. Its count includes its share of the bonds, so a formally empty shell has one too.", "In our tests against measurement (in arXiv:1505.05245 and arXiv:2007.11150), r²SCAN put the d states of Zn and Cd 1.6 to 3.2 eV too high.", "Energies are from the Fermi level, and states are counted down to −12 eV, or −17 for Zn 3d. A shell may have gaps between its marks, so its centre is a mean and needn't be a level. Weight in a distant band can pull a mark far out, and the centre too.", "Densities of states are of both spins, and are converged to about 5%, except beside narrow peaks and in dips. Those at the Fermi level are averaged over about 0.1 eV, so beside a steep edge they take in its tail.", "The empty d shell of Sr is projected on for the shares, and not for the counts.", "The d shell of Sr is wide enough to take in part of the neighbours' states, so its weight at the Fermi level can be too high."], "caution": "Some of these results are doubtful; see the notes after them.", "structure": {"cell": {"a": 11.523, "b": 4.384, "c": 15.761, "beta": 107.49}, "sites": [["Sr", "4i", 0.0247, 0, 0.391], ["Sr", "4i", 0.1073, 0, 0.9213], ["Sr", "4i", 0.2544, 0, 0.2445], ["Rh", "4i", 0.275, 0, 0.6148], ["Zn", "4i", 0.3117, 0, 0.462], ["Zn", "4i", 0.4042, 0, 0.9192], ["Zn", "4i", 0.4425, 0, 0.7614]], "relaxed_in": "r²SCAN", "starting_structure": "a calculated one from the Alexandria database"}, "values": {"filled_shells": {"Rh 4d": {"electrons_per_atom": 9.0, "centre_eV": -1.86, "lower_mark_eV": -3.1, "upper_mark_eV": -1.1}, "Zn 3d": {"electrons_per_atom": 10.0, "centre_eV": -7.24, "lower_mark_eV": -7.5, "upper_mark_eV": -7.0}}, "states_at_the_fermi_level_per_eV_per_atom": 0.62, "mean_states_per_eV_per_atom_in_ranges_from_the_fermi_level": {"−1.5 to 0 eV": 0.57, "−0.3 to 0 eV": 0.61, "0 to 0.3 eV": 0.55, "0 to 1.5 eV": 0.71}, "shares_at_the_fermi_level_percent": {"Sr 4d": 50, "Rh 4d": 10, "the rest": 40}, "states_at_the_fermi_level_per_eV_per_atom_of_its_element": {"Sr 4d": 0.72, "Rh 4d": 0.43, "Zn 3d": 0.007}}, "ground_state": {"method": "r²SCAN", "program": "our DFT code", "energy_above_hull_meV_per_atom": 20, "magnetic_order": "none"}, "notes_on_the_results": {"notes": ["Within 1.5 eV of the Fermi level the density of states, per eV and atom and averaged over about 0.1 eV, is highest (1.21) at the lower end of that range. Within 1.5 eV of the Fermi level it is lowest (0.38) at −0.90 eV.", "The rest of the states lies in shells that aren't named, such as most elements' outer s, or in no orbital, as between the atoms. At the Fermi level it is so large that the named shells are a poor description. Most metals' empty p shells aren't projected on, so their neighbours' counts and shares take in part of that weight."]}, "run_times": {"this_property": ["Our DFT code, r²SCAN single point with density of states, 2 runs (14 atoms, 9×9×9 k-mesh, 16×16×16 k-mesh for the density of states): 4.5 to 5.0 min each on 16 vCPUs (AMD EPYC).", "Of these, the runs added for the analysis of the shells (methods run: r²SCAN) used 80 vCPU-minutes.", "Of these, the runs added for the analysis of the Fermi level (methods run: r²SCAN) used 73 vCPU-minutes.", "A calculation may also rest on runs that weren't added for it."]}}